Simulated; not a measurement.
{"formula": "KTl2NpCl8", "space_group": "P2/m", "property": "magnetic ground state among collinear orders", "method": {"name": "r²SCAN+rVV10", "program": "dft", "known_error": "On compounds of Ce, Yb and the actinides in our tests, it told rightly whether a magnet has a net moment or is an antiferromagnet in 29 of 41, and gave moments to 30 of 43 that have no magnetic order."}, "notes": ["The moments are spins alone, and a site's is that within a sphere whose radius is about 0.4 of its atom's shortest bond.", "A label such as Cl1 counts that element's sites, in the structure's order.", "The values with spin–orbit coupling rest on a further run, with no atom moved and the spins started along c. All the others leave it out. A small change in an actinide's spin doesn't show that the coupling matters little.", "The polarisation is averaged over about 0.1 eV.", "A partly filled 5f shell has several states in r²SCAN, and a calculation can end in one that is up to 0.1 eV per atom above the lowest, with another gap and another ranking of the magnetic orders.", "The moments on neptunium are the spins alone, without the orbital moment, which opposes the spin and is usually as large or larger. The real moments on neptunium, and their order, may be quite different, or they may vanish.", "r²SCAN+rVV10 can give a metal moments that are too large, or that the real one lacks, and can choose the wrong order."], "caution": "Some of these results are doubtful; see the notes after them.", "values": {"magnetic_order": "ferromagnetic", "kind_of_order_is_decided_in_this_method": true, "net_moment_μB_per_formula_unit": 2.0, "magnetisation_T": 0.06, "site_moments_μB": {"Tl": -0.12, "Np": 2.81, "Cl1": -0.17, "Cl2": -0.07, "Cl3": -0.04}, "spin_polarisation_at_fermi_level_percent": 29, "with_spin_orbit": {"sizes_of_spin_moments_μB": {"Np": 2.65, "Cl": {"from": 0.04, "to": 0.17}}, "net_spin_moment_μB_per_formula_unit": 1.88}, "without_it_on_the_same_k_points": {"sizes_of_spin_moments_μB": {"Np": 2.81, "Cl": {"from": 0.04, "to": 0.17}}, "net_spin_moment_μB_per_formula_unit": 2.0}, "list_of_orders": [{"order": "parallel spins", "energy_meV_per_magnetic_atom": 0}, {"order": "spins opposed in all of the Np–Np pairs at 6.60 Å and none at 8.95 Å", "energy_meV_per_magnetic_atom": 15.3}, {"order": "spins opposed in none of the Np–Np pairs at 6.60 Å and all at 8.95 Å", "energy_meV_per_magnetic_atom": 16.6}, {"order": "spins opposed in none of the Np–Np pairs at 6.60 Å and half at 8.95 Å", "energy_meV_per_magnetic_atom": 40}]}, "structure": {"cell": {"a": 6.599, "b": 8.95, "c": 6.604, "beta": 91.59}, "sites": [["K", "1a", 0, 0, 0], ["Tl", "2l", 0.5, 0.2456, 0.5], ["Np", "1b", 0, 0.5, 0], ["Cl", "2m", 0.3829, 0, 0.2611], ["Cl", "2n", 0.3392, 0.5, 0.2103], ["Cl", "4o", 0.1273, 0.289, 0.7624]], "relaxed_in": "r²SCAN+rVV10", "starting_structure": "a calculated one from the Alexandria database"}, "ground_state": {"method": "r²SCAN+rVV10", "program": "dft", "energy_above_hull_meV_per_atom": 112}, "notes_on_the_results": {"notes": ["By their coarse meshes of k-points, the list's energies can be several meV off.", "The crystal's strongest bonds, judged by their lengths, formed layers before its relaxation, and now form a three-dimensional network.", "This is the lowest state found from 14 collinear starts. The list's distances and energies, per Np, are from rougher runs with fewer k-points, on the structure relaxed from parallel spins. With the two compared states relaxed and with the full k-points, the best other state lies 4.8 meV per Np higher. The list leaves out further states, from +51 up.", "It isn't a half-metal: the minority spin has a gap of 1.86 eV, but the bands that touch have opposite spins. r²SCAN puts the filled 5f levels of neptunium too high and the empty ones too low, which can close a gap, and then makes its magnetic order and spin polarisation unreliable. Such salts are usually insulators, so the real crystal may well have a gap."]}}